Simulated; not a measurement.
{"formula": "CaFe3Si2", "space_group": "P6_3/mmc", "property": "orbital make-up of the electronic states", "method": {"name": "r²SCAN, with Löwdin's projections of the states", "program": "our DFT code", "known_error": "In our tests on 61 crystals, our DFT code and VASP agreed within 0.05 eV on a centre and 1 point on a share nine times in ten, but another choice of orbitals often changes a share by 10 to 60% of itself, and typically moves a centre by 0.1 eV, or by 0.3 for an early metal's d and 0.7 for a metal's p."}, "notes": ["Our DFT code projects the states on free atoms' orbitals, made orthogonal by Löwdin's method, and our own script averages over energy, so counts and shares are approximate.", "A shell's centre is the mean energy of the middle 80% of its filled states, over all its element's atoms, and its marks are the means around their 10% and 90% points. Its count includes its share of the bonds, so a formally empty shell has one too.", "Energies are from the Fermi level, and states are counted down to −12 eV, or −17 for Si 3p. A shell may have gaps between its marks, so its centre is a mean and needn't be a level. Weight in a distant band can pull a mark far out, and the centre too.", "Densities of states are of both spins, and are converged to about 5%, except beside narrow peaks and in dips. Those at the Fermi level are averaged over about 0.1 eV, so beside a steep edge they take in its tail.", "The rest of the states lies in shells that aren't named, such as most elements' outer s, or in no orbital, as between the atoms. Most metals' empty p shells aren't projected on, so their neighbours' counts and shares take in part of that weight.", "The empty d shell of Ca is projected on for the shares, and not for the counts.", "The d shell of Ca is wide enough to take in part of the neighbours' states, so its weight at the Fermi level can be too high.", "The remaining notes are on the crystal's structure and ground state.", "r²SCAN puts the magnetic metals Cr, Fe and Co too low in energy beside many of their compounds, so one that has been made can seem unstable, most of all where that element is among its competing phases.", "r²SCAN can give a metal moments that are too large, or that the real one lacks, and can choose the wrong order."], "caution": "The crystal's structure or ground state is in some doubt; see the notes after the results.", "values": {"filled_shells": {"Fe 3d": {"electrons_per_atom": 6.9, "centre_eV": -2.47, "lower_mark_eV": -4.7, "upper_mark_eV": -0.7}, "Si 3p": {"electrons_per_atom": 3.4, "centre_eV": -3.3, "lower_mark_eV": -5.5, "upper_mark_eV": -1.0}}, "states_at_the_fermi_level_per_eV_per_atom": 0.46, "mean_states_per_eV_per_atom_in_ranges_from_the_fermi_level": {"−1.5 to 0 eV": 0.69, "−0.3 to 0 eV": 0.65, "0 to 0.3 eV": 0.42, "0 to 1.5 eV": 0.56}, "shares_at_the_fermi_level_percent": {"Fe 3d": 64, "Si 3p": 16, "Ca 3d": 10, "the rest": 10}, "states_at_the_fermi_level_per_eV_per_atom_of_its_element": {"Ca 3d": 0.29, "Fe 3d": 0.59, "Si 3p": 0.22}}, "structure": {"cell": {"a": 3.957, "c": 13.901}, "sites": [["Ca", "2b", 0, 0, 0.25], ["Fe", "2a", 0, 0, 0], ["Fe", "4f", "1/3", "2/3", 0.068], ["Si", "4f", "1/3", "2/3", 0.6001]], "relaxed_in": "r²SCAN", "starting_structure": "a calculated one from the Alexandria database"}, "ground_state": {"method": "r²SCAN", "program": "our DFT code", "energy_above_hull_meV_per_atom": 16, "magnetic_order": "ferromagnetic", "kind_of_order_is_decided_in_this_method": false}, "notes_on_the_results": {"notes": ["Within 1.5 eV of the Fermi level the density of states, per eV and atom and averaged over about 0.1 eV, is highest (0.92) at −0.60 eV. It stays above half of that from −1.13 to +0.03 eV. Within 1.5 eV of the Fermi level it is lowest (0.36) at +0.40 eV.", "The remaining notes are on the crystal's structure and ground state.", "The magnetic order is undecided, since the lowest states are too close to rank with confidence."]}, "run_times": {"this_property": ["Our DFT code, r²SCAN single point with density of states, 2 runs (12 atoms, 300 k-points, 1,805-point k-mesh for the density of states, spin-polarised): 31 to 42 s each on 16 vCPUs (AMD EPYC).", "Of these, the runs added for the analysis of the shells (methods run: r²SCAN) used 11 vCPU-minutes.", "Of these, the runs added for the analysis of the Fermi level (methods run: r²SCAN) used 8.3 vCPU-minutes.", "A calculation may also rest on runs that weren't added for it."]}}